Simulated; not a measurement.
{"formula": "ScIrGa", "space_group": "P-62m", "property": "Mössbauer parameters", "of": {"nucleus": "193Ir"}, "method": {"name": "r²SCAN", "program": "dft", "known_error": "These runs use's own PAW data, which differ from the ground state's."}, "notes": ["Spin–orbit coupling is left out, which can move the gradients at and beside Ir. In our tests it moved some heavy elements' by next to nothing, and Bi's in Bi₂Se₃ by over half."], "caution": "The crystal's structure or ground state is in some doubt; see the notes after the results.", "values": {"sites": {"Ir1": {"isomer_shift_mm_per_s": 1.03, "quadrupole_splitting_mm_per_s": 3.73, "Vzz_1e21_V_per_m2": 24.2, "asymmetry": 0, "Vzz_axis": "along c"}, "Ir2": {"isomer_shift_mm_per_s": 1.69, "quadrupole_splitting_mm_per_s": 4.14, "Vzz_1e21_V_per_m2": 26.9, "asymmetry": 0, "Vzz_axis": "along c"}}, "mean_isomer_shift_mm_per_s": 1.47}, "structure": {"cell": {"a": 6.98, "c": 3.619}, "sites": [["Sc", "3f", 0.4026, 0, 0], ["Ir", "1a", 0, 0, 0], ["Ir", "2d", "1/3", "2/3", 0.5], ["Ga", "3g", 0.7392, 0, 0.5]], "relaxed_in": "r²SCAN", "starting_structure": "a calculated one from the Alexandria database"}, "ground_state": {"method": "r²SCAN", "program": "dft", "energy_above_hull_meV_per_atom": 29, "magnetic_order": "none"}, "notes_on_the_results": {"notes": ["The parameters are for atoms at rest. Velocities are for the γ ray of 73 keV. The splitting has the sign of eQVzz, for the ground level's tabulated quadrupole moment Q of +751 mb (Stone, IAEA, INDC(NDS)-0833, 2021). A site's number counts its element's sites in the structure's order.", "By Löwdin's projections in the DFT code, Ir1's d orbitals hold 8.15 electrons, and dxy + dx²−y² − (dxz + dyz)/2 − dz² is +0.09, with z along the axis of Vzz; Ir2's d orbitals hold 8.21 electrons, and dxy + dx²−y² − (dxz + dyz)/2 − dz² is −0.07, with z along the axis of Vzz. These counts move charge from anions to cations, so they compare only between sites with like neighbours, and to about 0.03 electron. A positive imbalance makes Vzz more positive, but uneven p orbitals, which aren't counted, often outweigh it.", "The isomer shift is against Ir metal, from the density at the nucleus by a straight line that is fitted to the measured shifts of 7 sites. So few sites make the known error itself unsure, and five of them are complex ions, which we calculated in salts of our own choice.", "The remaining notes are on the crystal's structure and ground state.", "Another structure of this formula, one built by analogy with a form of YIrGa, in space group Pnma, lies 20 meV per atom below the crystal."]}, "run_times": {"this_property": ["r²SCAN single point with electric field gradients (9 atoms, 3,312 k-points): 82 s on 4 vCPUs (Intel Xeon).", "r²SCAN single point with electric field gradients on a coarser k-mesh as a check (9 atoms, 1,458 k-points): 33 s on 4 vCPUs (Intel Xeon).", "r²SCAN single point (9 atoms, 686 k-points): 31 s on 4 vCPUs (AMD EPYC).", "Together these used 9.7 vCPU-minutes."]}}